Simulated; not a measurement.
{"material": "Hf0.5Zr0.5O2 with Ge on 3.12% of the cation sites and Ce on 3.12% of the cation sites, stress-free", "wanted": "its permittivity, stiffness and piezoelectric constants", "series": ["Fluorite oxides with 1 Ge on cation sites and 1 Ce on cation sites, in a cell of 32 formula units, stress-free: the host changes", "Hf0.5Zr0.5O2 with 1 Ge on cation sites and 1 X on cation sites, in a cell of 32 formula units, stress-free: the element X changes", "Hf0.5Zr0.5O2 with n Ge on cation sites and n Ce on cation sites, in a cell of 32 formula units, stress-free: the number n changes"], "method": "Plane-wave PAW DFT in our DFT code, at 0 K, in a neutral periodic cell of 32 formula units, Hf15Zr15GeCeO64, with a smooth cutoff centred at 570 eV (510 in HSE06). Structures were searched with the learned potential PET-MAD, and relaxed on the forces of r²SCAN+rVV10. The cations are in one fixed quasi-random arrangement. The search for the tetragonal phase leans against forms in which Hf and Zr lose their eighth bond, so such a form can lie lower. The cell's edges are relaxed and its angles held, but for the monoclinic one. Values in r²SCAN, PBEsol, LDA and HSE06 are each relaxed again in that functional, on its own lattice. Gaps are between the last filled and the first empty level on four k-points that include Γ, after a search for lower electronic states. Optical permittivities and Born charges are by perturbation theory, on k-points that our DFT code refines. The ions' harmonic response, the stiffness and the Berry phases are by finite differences on the k-point (¼, ¼, ¼), and in HSE06 on those four points.", "definitions": "Permittivities are relative and at fixed strain, stiffnesses are at fixed field, and piezoelectric constants are the proper ones. All are those of one domain, with no part from moving walls, hopping defects or a change of phase. Axes 1, 2 and 3 are x, y and z, which lie along or near each cell's a, b and c. In the polar phase a is the long axis, and c points along the polarisation as counted from the fluorite structure. The tetragonal phase has a cell like the fluorite's, and its fourfold axis is that of its largest shift, which is usually a. d33f is along c, with the plane across it clamped. A mean is a third of the trace. The effective polar frequency is that at which one vibration with all the Born charges' strength would give the ions' part of the permittivity. The shifts are means along axis 3, for a field or a strain along it, and linearity is tested only there. Coordinations are Hoppe's effective ones.", "known_errors": ["Mean errors of r²SCAN+rVV10 against measurements at room temperature, with marks that were set beforehand: monoclinic and polar fluorites' static permittivity, 17% on 4 values (mark 25%); bulk yttria-stabilised zirconia's static permittivity, 21% on 4 values (mark 20%) and 44% on 1 change with doping, which misses; doped tetragonal and cubic films' static permittivity, 41% on 6 values (mark 25%), which misses; yttria-stabilised zirconia's optical permittivity, 9% on 1 value (mark 10%).", "For HfO2 and its alloys alone, the sizes were off by these amounts: static permittivity −31 to +145% (8 values).", "For ZrO2 and its alloys alone, the sizes were off by these amounts: static permittivity −11 to +27% (6 values); optical permittivity +9% (1 value).", "Laboratories differ by up to about half on these permittivities. Stiffnesses, piezoelectric constants, strained films and uncompensated vacancies weren't checked against measurements.", "Against denser k-meshes, in one or two doped cells, the semilocal permittivities, stiffnesses and e33 moved by 0.2% at most, and the shears' e by under 2%, but the one k-point splits tetragonal HfO2's two equal principal values by up to 6%.", "In 16 polar cells VASP, along our DFT code's patterns of shifts, differed on average by 2.9% in the ions' part of ε33, 3.7% in e33 and 0.6% in C33.", "In 3 doped hafnias, the standard deviation between two or three quasi-random arrangements was 0 to 2% in the monoclinic phase's mean static permittivity, 1 to 5% in the polar one's, 18 to 39% in the tetragonal one's and 7 to 43% in e33.", "In 5 doped zirconias, the standard deviation between two or three quasi-random arrangements was 0 to 1% in the monoclinic phase's mean static permittivity, 1 to 10% in the polar one's, 2 to 7% in the tetragonal one's and 3 to 32% in e33."], "doubts": ["Some of these results are doubtful; see the notes after them."], "phases": {"polar orthorhombic (Pca2₁)": {"mean_static_permittivity": {"r²SCAN+rVV10": 23.6, "r²SCAN": 24.4, "PBEsol": 24.9, "LDA": 23.4, "HSE06": 23.6}, "static_permittivity_11_22_33": {"r²SCAN+rVV10": [20.2, 25.3, 25.2], "r²SCAN": [20.7, 26.5, 26.1], "PBEsol": [21.5, 27.2, 26.1], "LDA": [20.3, 25.5, 24.5], "HSE06": [19.9, 25.7, 25.3]}, "mean_optical_permittivity": {"r²SCAN+rVV10": 4.95, "r²SCAN": 4.92, "PBEsol": 5.4, "LDA": 5.4, "HSE06": 4.57}, "e33_C_per_m2": {"r²SCAN+rVV10": -1.62, "r²SCAN": -1.48, "PBEsol": -1.53, "LDA": -1.71, "HSE06": -1.46}, "e31_C_per_m2": {"r²SCAN+rVV10": -1.77, "r²SCAN": -2.05, "PBEsol": -1.68, "LDA": -1.34, "HSE06": -2.14}, "e32_C_per_m2": {"r²SCAN+rVV10": -1.69, "r²SCAN": -1.67, "PBEsol": -1.61, "LDA": -1.57, "HSE06": -1.61}, "e15_C_per_m2": {"r²SCAN+rVV10": -0.26, "r²SCAN": -0.33, "PBEsol": -0.25, "LDA": -0.16, "HSE06": -0.37}, "e24_C_per_m2": {"r²SCAN+rVV10": 0.72, "r²SCAN": 0.73, "PBEsol": 0.76, "LDA": 0.78, "HSE06": 0.67}, "d33_pm_per_V": {"r²SCAN+rVV10": -2.5, "r²SCAN": -1.9, "PBEsol": -2.4, "LDA": -3.2, "HSE06": -1.8}, "d31_pm_per_V": {"r²SCAN+rVV10": -3.3, "r²SCAN": -4.8, "PBEsol": -3.1, "LDA": -1.5, "HSE06": -5.4}, "d32_pm_per_V": {"r²SCAN+rVV10": -2.3, "r²SCAN": -2.1, "PBEsol": -2.3, "LDA": -2.3, "HSE06": -1.8}, "d15_pm_per_V": {"r²SCAN+rVV10": -3.1, "r²SCAN": -4.3, "PBEsol": -3.1, "LDA": -1.8, "HSE06": -5.0}, "d24_pm_per_V": {"r²SCAN+rVV10": 8.3, "r²SCAN": 8.6, "PBEsol": 9.5, "LDA": 9.1, "HSE06": 7.8}, "d33f_pm_per_V": {"r²SCAN+rVV10": -4.22, "r²SCAN": -3.83, "PBEsol": -4.13, "LDA": -4.47, "HSE06": -3.68}, "C11_C22_C33_GPa": {"r²SCAN+rVV10": [360, 392, 385], "r²SCAN": [333, 390, 388], "PBEsol": [348, 377, 371], "LDA": [388, 396, 384], "HSE06": [324, 401, 399]}, "C23_C13_C12_GPa": {"r²SCAN+rVV10": [132, 109, 141], "r²SCAN": [131, 100, 130], "PBEsol": [130, 110, 139], "LDA": [138, 127, 159], "HSE06": [134, 95, 126]}, "C44_C55_C66_GPa": {"r²SCAN+rVV10": [88, 84, 122], "r²SCAN": [85, 77, 115], "PBEsol": [81, 79, 116], "LDA": [87, 88, 126], "HSE06": [87, 74, 114]}, "Hill_bulk_and_shear_moduli_GPa": {"r²SCAN+rVV10": [211, 107], "r²SCAN": [203, 103], "PBEsol": [205, 101], "LDA": [224, 108], "HSE06": [202, 103]}, "gap_eV": {"r²SCAN+rVV10": 2.37, "r²SCAN": 2.33, "PBEsol": 2.09, "LDA": 2.15, "HSE06": 4.12}, "lattice_constants_A": {"r²SCAN+rVV10": [5.268, 5.042, 5.072], "r²SCAN": [5.286, 5.053, 5.087], "PBEsol": [5.258, 5.038, 5.065], "LDA": [5.21, 5.001, 5.023], "HSE06": [5.278, 5.047, 5.079]}, "what_explains_them_in_r²SCAN+rVV10": {"volume_per_cation_site_A3": 33.67, "density_g_per_cm3": 8.14, "by_element": {"Ge": {"coordination": 5.7, "bond_A": 1.938, "bader_charge_e": 2.5, "mean_born_charge_e": 4.43, "shift_against_O_pm_per_MV_per_cm": 0.5, "shift_against_O_pm_per_percent_of_strain": -0.62}, "Hf": {"coordination": 6.7, "bond_A": 2.13, "bader_charge_e": 2.73, "mean_born_charge_e": 5.26, "shift_against_O_pm_per_MV_per_cm": 0.79, "shift_against_O_pm_per_percent_of_strain": -1.07}, "Zr": {"coordination": 6.6, "bond_A": 2.143, "bader_charge_e": 2.69, "mean_born_charge_e": 5.33, "shift_against_O_pm_per_MV_per_cm": 0.87, "shift_against_O_pm_per_percent_of_strain": -1.24}, "Ce": {"coordination": 6.7, "bond_A": 2.26, "bader_charge_e": 2.41, "mean_born_charge_e": 5.5, "shift_against_O_pm_per_MV_per_cm": 1.1, "shift_against_O_pm_per_percent_of_strain": -1.81}, "O": {"coordination": 3.3, "bond_A": 2.129, "bader_charge_e": -1.35, "mean_born_charge_e": -2.64}}, "largest_shear_stress_that_the_held_shape_leaves_GPa": 0.6, "anions'_mean_polar_shift_A": 0.265, "effective_polar_frequency_per_cm": 304, "ions'_part_of_the_permittivity_33": {"linear": 20.3, "between fields of ±1 MV/cm": 20.3}, "with_the_ions_clamped": {"e33_C_per_m2": 0.62, "C33_GPa": 437}, "ions'_part_of_e33_C_per_m2": {"linear": -2.24, "between strains of ±0.5%": -2.24}}}, "tetragonal (P4₂/nmc)": {"mean_static_permittivity": {"r²SCAN+rVV10": 50.5, "r²SCAN": 68.3, "PBEsol": 51.1, "LDA": 36.9, "HSE06": 57.1}, "static_permittivity's_principal_values": {"r²SCAN+rVV10": [19.4, 64.5, 67.5], "r²SCAN": [19.2, 86.4, 99.3], "PBEsol": [21.0, 65.1, 67.1], "LDA": [23.0, 40.2, 47.5], "HSE06": [19.4, 71.0, 81.0]}, "mean_optical_permittivity": {"r²SCAN+rVV10": 4.98, "r²SCAN": 4.94, "PBEsol": 5.45, "LDA": 5.47, "HSE06": 4.61}, "Hill_bulk_and_shear_moduli_GPa": {"r²SCAN+rVV10": [187, 61]}, "gap_eV": {"r²SCAN+rVV10": 2.68, "r²SCAN": 2.6, "PBEsol": 2.38, "LDA": 2.48, "HSE06": 4.3}, "lattice_constants_A": {"r²SCAN+rVV10": [5.195, 5.075, 5.07], "r²SCAN": [5.229, 5.085, 5.082], "PBEsol": [5.175, 5.069, 5.063], "LDA": [5.094, 5.037, 5.024], "HSE06": [5.207, 5.075, 5.073]}, "share_of_Hf_and_Zr_with_eight_bonds_of_those_that_vacancies_allow": {"r²SCAN+rVV10": 1.0, "r²SCAN": 0.97, "PBEsol": 1.0, "LDA": 1.0, "HSE06": 1.0}, "what_explains_them_in_r²SCAN+rVV10": {"volume_per_cation_site_A3": 33.41, "density_g_per_cm3": 8.203, "by_element": {"Ge": {"coordination": 4.0, "bond_A": 1.791, "bader_charge_e": 2.49, "mean_born_charge_e": 3.84, "shift_against_O_pm_per_MV_per_cm": 1.17}, "Hf": {"coordination": 6.5, "bond_A": 2.134, "bader_charge_e": 2.74, "mean_born_charge_e": 5.32, "shift_against_O_pm_per_MV_per_cm": 2.67}, "Zr": {"coordination": 6.7, "bond_A": 2.153, "bader_charge_e": 2.7, "mean_born_charge_e": 5.41, "shift_against_O_pm_per_MV_per_cm": 2.28}, "Ce": {"coordination": 7.7, "bond_A": 2.297, "bader_charge_e": 2.42, "mean_born_charge_e": 5.34, "shift_against_O_pm_per_MV_per_cm": 1.74}, "O": {"coordination": 3.2, "bond_A": 2.127, "bader_charge_e": -1.35, "mean_born_charge_e": -2.66}}, "largest_shear_stress_that_the_held_shape_leaves_GPa": 0.2, "anions'_mean_tetragonal_shift_along_a_b_c_A": [0.27, 0.07, 0.03], "effective_polar_frequency_per_cm": 195, "ions'_part_of_the_permittivity_33": {"linear": 60.0, "between fields of ±1 MV/cm": 59.9}}}, "monoclinic (P2₁/c)": {"mean_static_permittivity": {"r²SCAN+rVV10": 19.0, "r²SCAN": 19.5, "PBEsol": 19.9, "LDA": 18.9, "HSE06": 18.7}, "static_permittivity's_principal_values": {"r²SCAN+rVV10": [15.9, 19.5, 21.7], "r²SCAN": [16.4, 19.9, 22.1], "PBEsol": [16.7, 20.3, 22.7], "LDA": [15.7, 19.4, 21.7], "HSE06": [16.1, 19.0, 21.0]}, "mean_optical_permittivity": {"r²SCAN+rVV10": 4.77, "r²SCAN": 4.74, "PBEsol": 5.19, "LDA": 5.2, "HSE06": 4.41}, "Hill_bulk_and_shear_moduli_GPa": {"r²SCAN+rVV10": [198, 87]}, "gap_eV": {"r²SCAN+rVV10": 2.47, "r²SCAN": 2.44, "PBEsol": 2.2, "LDA": 2.26, "HSE06": 4.25}, "lattice_constants_A": {"r²SCAN+rVV10": [5.323, 5.122, 5.181], "r²SCAN": [5.35, 5.141, 5.18], "PBEsol": [5.315, 5.119, 5.177], "LDA": [5.259, 5.075, 5.146], "HSE06": [5.344, 5.142, 5.167]}, "what_explains_them_in_r²SCAN+rVV10": {"angles_deg": [90.0, 90.0, 99.0], "volume_per_cation_site_A3": 34.88, "density_g_per_cm3": 7.859, "by_element": {"Ge": {"coordination": 5.6, "bond_A": 1.931, "bader_charge_e": 2.51, "mean_born_charge_e": 4.45, "shift_against_O_pm_per_MV_per_cm": 0.72}, "Hf": {"coordination": 6.7, "bond_A": 2.127, "bader_charge_e": 2.72, "mean_born_charge_e": 5.19, "shift_against_O_pm_per_MV_per_cm": 0.53}, "Zr": {"coordination": 6.6, "bond_A": 2.135, "bader_charge_e": 2.68, "mean_born_charge_e": 5.27, "shift_against_O_pm_per_MV_per_cm": 0.56}, "Ce": {"coordination": 6.6, "bond_A": 2.242, "bader_charge_e": 2.41, "mean_born_charge_e": 5.44, "shift_against_O_pm_per_MV_per_cm": 0.59}, "O": {"coordination": 3.4, "bond_A": 2.127, "bader_charge_e": -1.34, "mean_born_charge_e": -2.6}}, "largest_shear_stress_that_the_held_shape_leaves_GPa": 1.0, "effective_polar_frequency_per_cm": 341, "ions'_part_of_the_permittivity_33": {"linear": 14.7, "between fields of ±1 MV/cm": 14.7}}}}, "changes": {"from": "Hf0.5Zr0.5O2, stress-free", "the polar phase's mean static permittivity": {"r²SCAN+rVV10": 0.7, "r²SCAN": 0.8, "PBEsol": 0.7, "LDA": 0.7, "HSE06": 0.9, "methods_agree_on_the_sign": "yes"}, "the polar phase's e33, in C/m²": {"r²SCAN+rVV10": -0.1, "r²SCAN": -0.11, "PBEsol": -0.09, "LDA": -0.1, "HSE06": -0.11, "methods_agree_on_the_sign": "yes"}, "the polar phase's d33 with its plane clamped, in pm/V": {"r²SCAN+rVV10": -0.34, "r²SCAN": -0.35, "PBEsol": -0.31, "LDA": -0.31, "HSE06": -0.36, "methods_agree_on_the_sign": "yes"}, "the tetragonal phase's mean static permittivity": {"r²SCAN+rVV10": -9.7, "r²SCAN": -9.0, "PBEsol": -12.3, "LDA": -9.3, "HSE06": -5.8, "methods_agree_on_the_sign": "yes"}, "the monoclinic phase's mean static permittivity": {"r²SCAN+rVV10": 0.5, "r²SCAN": 0.7, "PBEsol": 0.5, "LDA": 0.4, "HSE06": 0.6, "methods_agree_on_the_sign": "yes"}}, "r²SCAN+rVV10_structure_of_the_polar_phase": {"cell_A": [[10.535, 0.0, 0.0], [0.0, 10.084, 0.0], [0.0, 0.0, 10.143]], "fractional_positions": {"Ge": "0.9687 0.0038 0.9833", "Hf": "0.9843 0.9886 0.5034; 0.0228 0.7605 0.2486; 0.9898 0.4930 0.4936; 0.0156 0.2613 0.7487; 0.7337 0.7604 0.4971; 0.7355 0.2549 0.4967; 0.5124 0.7606 0.7528; 0.5182 0.7551 0.2503; 0.4831 0.4902 0.0033; 0.4830 0.4897 0.5001; 0.5125 0.2573 0.7491; 0.2701 0.9882 0.2533; 0.2373 0.7579 0.0049; 0.2324 0.7576 0.5053; 0.2339 0.2515 0.9972", "Zr": "0.0152 0.7648 0.7584; 0.9866 0.4893 0.0034; 0.0156 0.2507 0.2480; 0.7603 0.9932 0.7483; 0.7729 0.9913 0.2470; 0.7383 0.7595 0.0025; 0.7683 0.4908 0.2528; 0.7349 0.2605 0.9984; 0.4865 0.9923 0.0026; 0.4844 0.9881 0.5010; 0.5166 0.2578 0.2505; 0.2638 0.9936 0.7543; 0.2646 0.4942 0.7514; 0.2648 0.4893 0.2508; 0.2336 0.2552 0.5004", "Ce": "0.7601 0.4989 0.7425", "O": "0.8630 0.8667 0.8770; 0.8819 0.8526 0.6244; 0.8681 0.8509 0.3702; 0.9085 0.8731 0.1171; 0.9344 0.5993 0.8304; 0.8238 0.5913 0.5512; 0.9398 0.5865 0.3133; 0.8196 0.5932 0.0735; 0.8718 0.3512 0.8753; 0.8876 0.3533 0.6182; 0.8677 0.3525 0.3735; 0.8845 0.3535 0.1246; 0.9351 0.0903 0.8208; 0.8166 0.0877 0.5689; 0.9357 0.0875 0.3257; 0.8201 0.0875 0.0596; 0.6118 0.8989 0.8746; 0.6315 0.8897 0.6253; 0.6177 0.8917 0.3753; 0.6432 0.8898 0.1270; 0.6805 0.6733 0.8271; 0.5755 0.6499 0.5809; 0.6839 0.6585 0.3220; 0.5686 0.6571 0.0726; 0.6077 0.3885 0.8778; 0.6279 0.3840 0.6186; 0.6169 0.3920 0.3752; 0.6353 0.3952 0.1247; 0.6830 0.1628 0.8165; 0.5679 0.1540 0.5710; 0.6885 0.1584 0.3180; 0.5716 0.1571 0.0734; 0.3627 0.8571 0.8769; 0.3823 0.8531 0.6270; 0.3665 0.8506 0.3764; 0.3955 0.8562 0.1257; 0.4340 0.5911 0.8244; 0.3213 0.5912 0.5723; 0.4354 0.5879 0.3217; 0.3187 0.5895 0.0742; 0.3623 0.3558 0.8761; 0.3831 0.3554 0.6258; 0.3659 0.3551 0.3760; 0.3857 0.3531 0.1245; 0.4313 0.0923 0.8229; 0.3167 0.0877 0.5724; 0.4371 0.0882 0.3217; 0.3174 0.0891 0.0730; 0.1034 0.9028 0.8977; 0.1322 0.8944 0.6342; 0.1171 0.8926 0.3841; 0.1573 0.8720 0.1441; 0.1842 0.6672 0.8227; 0.0695 0.6573 0.5775; 0.1833 0.6532 0.3318; 0.0736 0.6516 0.0762; 0.1156 0.3964 0.8730; 0.1345 0.3934 0.6231; 0.1159 0.3883 0.3720; 0.1360 0.3799 0.1224; 0.1829 0.1635 0.8172; 0.0665 0.1560 0.5721; 0.1844 0.1553 0.3197; 0.0628 0.1376 0.0628"}}, "notes_on_the_results": {"doubts": ["The methods disagree widely on the tetragonal phase's mean static permittivity: from 36.9 to 68.3."]}, "run_times": ["one phase's search with PET-MAD, and its r²SCAN+rVV10 relaxations in our DFT code, 6 runs (96 atoms): 120 to 530 s each on 8 vCPUs (AMD EPYC, Intel Xeon).", "r²SCAN+rVV10 relaxations and responses to fields and strains, for 3 phases, in our DFT code (96 atoms): 6,250 s on 16 vCPUs (AMD EPYC 9755).", "the phases relaxed again in r²SCAN, in our DFT code, with steps from PET-MAD (96 atoms): 202 s on 8 vCPUs (AMD EPYC).", "r²SCAN relaxations and responses to fields and strains, for 3 phases, in our DFT code (96 atoms): 3,258 s on 16 vCPUs (Intel Xeon).", "the phases relaxed again in PBEsol, in our DFT code, with steps from PET-MAD (96 atoms): 199 s on 8 vCPUs (AMD EPYC).", "PBEsol relaxations and responses to fields and strains, for 3 phases, in our DFT code (96 atoms): 2,115 s on 16 vCPUs (Intel Xeon).", "the phases relaxed again in LDA, in our DFT code, with steps from PET-MAD (96 atoms): 284 s on 8 vCPUs (Intel Xeon).", "LDA relaxations and responses to fields and strains, for 3 phases, in our DFT code (96 atoms): 1,473 s on 16 vCPUs (AMD EPYC).", "HSE06 relaxations and responses to fields and strains, for 3 phases, in our DFT code (96 atoms): 530 s on one H100."]}